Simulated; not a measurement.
{"subject": "Diffusion of one Ru adatom on Ru(0001) with Zr in a quarter of its top layer", "series": ["Adatoms on Ru(0001) with Zr in a quarter of its top layer, in which the adatom changes", "Ru adatoms on Ru(0001), with a solute in a quarter of its top layer, in which the solute changes"], "substrate": "The cell has Ru₆₀Zr₄ and one adatom, in 10.79 × 10.79 Å at 60°, and is 21.9 Å high. It was cut from the hcp crystal (a = 2.697 Å in r²SCAN+rVV10, and r²SCAN+rVV10's c/a of 1.577), with close-packed rows along x, and its lowest 32 atoms are held. The added element's arrangement is a chosen model, p(2×2), and wasn't compared with others, such as mixed, clustered or misfitted ones. The clean slab was relaxed in each semilocal method, also from one random shake, which found nothing lower by over 0.02 eV. No other reconstruction was tried, whatever the real face does.", "method": {"r²SCAN+rVV10": "Plane-wave PAW in the DFT code, with a cutoff of 450 eV (the middle of a smooth one), 3 × 3 k-points centred on Γ, Gaussian smearing of 0.15 eV extrapolated to zero, and a dipole correction. Spin is collinear, with a free moment. Each site and saddle is converged to 0.03 eV/Å on DFT's own forces, and each saddle's DFT curvature along its path is negative or nearly zero, unless a doubt says otherwise. Forces had an SCF tolerance of 1e-6 eV an atom, which is looser than the default. Each energy had the default, and the program's search for lower electronic states.", "PBEsol": "Converged in the same way at its own lattice constant (-0.2%), with a cutoff of 420 eV. Its points began at r²SCAN+rVV10's, and it had no search of its own for other sites or paths.", "RPBE": "Converged in the same way at its own lattice constant (+1.4%), with a cutoff of 420 eV. Its points began at r²SCAN+rVV10's, and it had no search of its own for other sites or paths.", "search": "The learned potential PET-MAD-S v1.6.0 and then PET-OMat-S v1.0.0, corrected to this case's 16 r²SCAN+rVV10 points, proposed the structures. From 9 unlike places it found 2 sites and traced 1 path between sites, and 1 exchange with one surface atom, of which DFT followed the lowest if it came within about 0.6 eV of the hops. Every energy here is DFT's, but which sites a saddle joins, and the stability of each point in other directions, rest on that corrected potential. An exchange that DFT didn't follow can still end far below the adatom's lowest site.", "left_out": "The energies have no zero-point or thermal part, and no spin–orbit coupling. The cell is neutral, and the surface has no defects but those named."}, "known_errors": ["No measurement on a strained, capped, alloyed or partly covered metal was compared. Against 87 measured barriers on flat faces, mostly of metals, r²SCAN+rVV10's median error is 26% (0.08 eV), more often too high than too low, which misses our mark of 20%. Between cases that share an adatom or a substrate and differ by over 0.1 eV, it has the right order in 169 of 186 pairs, with a mean error of 47% of the mean difference. The measurements have errors too, and those of different laboratories sometimes differ severalfold. On the 67 that all three have, the median errors are 25% in r²SCAN+rVV10, 26% in PBEsol and 19% in RPBE.", "Against 26 measured adsorption energies of metal atoms, nearly all on metals, r²SCAN+rVV10's median error is 26% (0.53 eV; always guessing the measured median gives 15%), and it binds too strongly in 21. That misses our mark of 10%.", "A harder search from other starts, begun on another potential, was made for 24 random cases of this sort. It changed none of 31 barriers by over 0.03 eV, and 2 more had a value in only one of the searches. Rearranged structures are only met by chance, and it met one over 0.1 eV below the usual search's lowest in 1 of those cases. In one its lowest site was 1.6 eV (20%) higher.", "In 15 random cases on flat metals, two more layers with a finer k-mesh and more vacuum changed barriers by a mean of 0.01 eV (2% of their mean size) and at most 0.03 eV, and adsorption energies by a mean of 0.04 eV (1% or less of their mean size) and at most 0.14 eV. In 1 case the larger cell gave no barrier. In one more the two cells' lowest sites were unlike structures, 2.8 eV apart.", "In 11 random cases on flat metals, a wider cell changed barriers by a mean of 0.01 eV (3% of their mean size) and at most 0.07 eV, and adsorption energies by a mean of 0.04 eV (1% of their mean size) and at most 0.11 eV. In one more the two cells' lowest sites were unlike structures, 1.1 eV apart."], "meanings": "An adsorption energy is from the clean slab and the free atom, and is negative where the atom binds. A barrier for hopping is the highest saddle on the lowest route that was found from the adatom's lowest site to a copy of it, less that site's energy. A structure counts as rearranged, and not as a site, if an atom of the slab has left its place, or if the adatom lies over 2 Å below where it would touch the slab from above (by covalent radii).", "energies_eV": {"barrier for hopping, in the easiest direction": {"r²SCAN+rVV10": 1.257, "PBEsol": 1.316, "RPBE": 1.155}, "adsorption energy": {"r²SCAN+rVV10": -5.831, "PBEsol": -6.836, "RPBE": -5.353}}, "agreement_between_methods": ["The barrier for hopping spans 0.161 eV among these 3 methods, or 13% of their mean size.", "The adsorption energy spans 1.483 eV among these 3 methods, or 25% of their mean size.", "They agree on the sign of each energy that more than one of them gives."], "rates_per_second": {"about": "At 25, 100, 250 and 400 °C, for crossing one copy of that saddle from the site that its barrier counts from, by transition-state theory with no tunnelling or recrossing. Every method takes r²SCAN+rVV10's prefactors, which treat the adatom alone, on a held slab, as a quantum harmonic oscillator. The prefactors haven't been checked against measurements, and an error of 0.1 eV in a barrier changes a rate 49-fold at 25 °C and 5.6-fold at 400 °C.", "hopping, in the easiest direction": {"prefactor": "3.8e12, 3.8e12, 3.8e12, 3.8e12 (from vibrations of 3.3, 3.3 and 5.3 THz at the site, and 2.7 and 5.4 THz across the saddle)", "r²SCAN+rVV10": "2.2e-9, 4.0e-5, 3.0e0, 1.5e3", "PBEsol": "2.2e-10, 6.4e-6, 8.0e-1, 5.3e2", "RPBE": "1.2e-7, 9.6e-4, 2.8e1, 8.6e3", "fastest_over_slowest": "5.3e2, 1.5e2, 36, 16"}}, "routes_in_r²SCAN+rVV10": {"barrier for hopping, in the easiest direction": "Routes of this height span the whole plane. On the corrected potential one of them has 2 moves, of 3.1 and 3.1 Å, and advances by (2.7, -4.7) Å."}, "sites_and_saddles_in_r²SCAN+rVV10": {"lowest site": {"place": "an hcp hollow (above an atom of the second layer)", "nearest_neighbours_A": "3 Ru at 2.40", "height_over_the_clean_slab's_outermost_atom_A": 1.35, "most_displaced_atom_of_the_slab": "Ru, by 0.11 Å", "adatom's_Bader_charge_e": -0.34, "adatom's_Hirshfeld_moment_muB": 0.88, "cell's_moment_muB": 0.62, "change_in_the_work_function_eV": -0.22, "atoms_around_the_adatom_A": "Ru 0.00 0.00 0.00; Ru 1.42 -0.82 -1.75; Ru -1.42 -0.82 -1.75; Ru 0.00 1.64 -1.75; Zr -2.70 1.56 -1.35; Zr 0.00 -3.12 -1.35; Zr 2.70 1.56 -1.35; Ru 0.00 0.00 -3.87"}, "saddle of the hop": {"energy_over_the_lowest_site_eV": 1.257, "place": "0.6 Å from a bridge", "nearest_neighbours_A": "1 Ru at 2.28, 1 Zr at 2.57", "height_over_the_clean_slab's_outermost_atom_A": 1.55, "most_displaced_atom_of_the_slab": "Ru, by 0.12 Å", "adatom's_Bader_charge_e": -0.34, "adatom's_Hirshfeld_moment_muB": 1.44, "cell's_moment_muB": 1.55, "change_in_the_work_function_eV": -0.16, "adatom's_rough_share_of_the_motion_along_the_path": 0.94, "atoms_around_the_adatom_A": "Ru 0.00 0.00 0.00; Ru -0.48 0.67 -2.13; Zr 0.95 -1.81 -1.56; Ru 2.18 0.60 -1.92; Ru -1.76 -1.69 -1.94; Ru 0.91 2.97 -2.02; Zr -1.79 2.96 -1.52; Ru -3.18 0.65 -2.00"}, "other site 1": {"energy_over_the_lowest_site_eV": 0.398, "place": "an fcc hollow (above no atom of the second layer)", "nearest_neighbours_A": "3 Ru at 2.46", "height_over_the_clean_slab's_outermost_atom_A": 1.48, "most_displaced_atom_of_the_slab": "Ru, by 0.12 Å", "adatom's_Bader_charge_e": -0.26, "adatom's_Hirshfeld_moment_muB": 1.88, "cell's_moment_muB": 1.88, "change_in_the_work_function_eV": -0.2, "atoms_around_the_adatom_A": "Ru 0.00 0.00 0.00; Ru 1.41 0.82 -1.85; Ru 0.00 -1.63 -1.85; Ru -1.41 0.82 -1.85; Zr 2.68 -1.55 -1.48; Zr -2.68 -1.55 -1.48; Zr 0.00 3.09 -1.47"}}, "clean_surface": {"work_function_eV": {"r²SCAN+rVV10": 4.41, "PBEsol": 4.39, "RPBE": 4.13}, "top_layer's_d_band_centre_from_the_Fermi_level_eV": {"r²SCAN+rVV10": {"Ru": -1.38, "Zr": 1.25}}}, "free_atom": {"moment_muB": {"r²SCAN+rVV10": 4.0, "PBEsol": 4.0, "RPBE": 4.0}}, "run_times": ["r²SCAN+rVV10 relaxation of a bulk metal in the DFT code (2 atoms): 12 s on 8 vCPUs (AMD EPYC).", "r²SCAN+rVV10 relaxation of a clean slab (64 atoms): 550 s on 16 vCPUs (AMD EPYC).", "search for sites and paths on the learned potential PET-MAD-S v1.6.0 (65 atoms): 147 s on 8 vCPUs (Intel Xeon).", "r²SCAN+rVV10 single points that steer the search in the DFT code, 4 runs (65 atoms): 180 to 327 s each on 16 vCPUs (AMD EPYC, Intel Xeon).", "search for sites and paths on the learned potential PET-OMat-S v1.0.0, corrected to the DFT points so far, 2 runs (65 atoms): 187 to 232 s each on 8 vCPUs (AMD EPYC).", "r²SCAN+rVV10 points that settle a minimum, and its search for lower states, in the DFT code, 2 runs (65 atoms): 390 to 598 s each on 16 vCPUs (AMD EPYC).", "r²SCAN+rVV10 points that settle a saddle, and its search for lower states, in the DFT code (65 atoms): 506 s on 16 vCPUs (AMD EPYC).", "r²SCAN+rVV10 single point of a clean slab, with the search for lower states, in the DFT code (64 atoms): 496 s on 16 vCPUs (AMD EPYC).", "r²SCAN+rVV10 states of a free atom in the DFT code (1 atoms): 40 s on 8 vCPUs (AMD EPYC).", "r²SCAN+rVV10 single points for the adatom's vibrations in the DFT code, 2 runs (65 atoms): 622 to 883 s each on 16 vCPUs (AMD EPYC, Intel Xeon).", "PBEsol relaxation of a bulk metal in the DFT code (2 atoms): 8 s on 8 vCPUs (AMD EPYC).", "PBEsol relaxation of a clean slab, 2 runs (64 atoms): 23 to 205 s each on 16 vCPUs (AMD EPYC).", "PBEsol single point of a clean slab, with the search for lower states, in the DFT code (64 atoms): 207 s on 16 vCPUs (AMD EPYC).", "PBEsol states of a free atom in the DFT code (1 atoms): 14 s on 8 vCPUs (AMD EPYC).", "PBEsol points that settle a minimum, and its search for lower states, in the DFT code (65 atoms): 1,292 s on 16 vCPUs (Intel Xeon).", "PBEsol points that settle a saddle, and its search for lower states, in the DFT code (65 atoms): 691 s on 16 vCPUs (Intel Xeon).", "RPBE relaxation of a bulk metal in the DFT code (2 atoms): 8 s on 8 vCPUs (AMD EPYC).", "RPBE relaxation of a clean slab, 2 runs (64 atoms): 34 to 338 s each on 16 vCPUs (Intel Xeon).", "RPBE single point of a clean slab, with the search for lower states, in the DFT code (64 atoms): 342 s on 16 vCPUs (AMD EPYC).", "RPBE states of a free atom in the DFT code (1 atoms): 16 s on 8 vCPUs (AMD EPYC).", "RPBE points that settle a minimum, and its search for lower states, in the DFT code (65 atoms): 322 s on 16 vCPUs (AMD EPYC).", "RPBE points that settle a saddle, and its search for lower states, in the DFT code (65 atoms): 439 s on 16 vCPUs (AMD EPYC)."]}